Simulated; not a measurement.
{"title": "Electromigration barriers: the Al vacancy on Al2Sc(111)", "crystal": {"formula": "Al2Sc", "structure": "C15", "space group": "Fd-3m (227)", "r²SCAN conventional cell's edges in Å, and its angles": [7.557, 7.557, 7.557, 90.0, 90.0, 90.0]}, "face": "An ideal cut, bare and relaxed, with no search for a reconstruction or segregation. It has Al outermost. Of this plane's 4 ideal cuts it's the lowest in r²SCAN, at the exact composition. Of the 5 densest lattice planes that were compared, this has the lowest r²SCAN surface energy, as the mean of a cut's two sides. Those cuts are all between whole layers. A face with only part of its top layer wasn't among them, and can be lower.", "method": "Plane-wave PAW DFT, in a periodic slab of 60 atoms, 8.7 Å thick, with its lowest layers held, about 15 Å of vacuum and a dipole correction, at the perfect crystal's lattice at 0 K, with no spin–orbit coupling or zero-point energy. The learned potential PET-MAD proposed the starting structures, and gives none of the values. Structures and vibrations are r²SCAN's, without spin, with 0.25 eV of Gaussian smearing and k-points about 0.20 Å⁻¹ apart. Energies are single points on an interpolated mesh that is twice as fine, extrapolated from 0.15 eV of smearing to none, each with a search for lower electronic and magnetic states at 0.34 Å⁻¹. PBEsol and RPBE take those structures, scaled to their own volumes of the crystal. The smooth cutoff's middle is 360 eV in r²SCAN and 360 eV in the others. The vibrations of the saddle of hop 1 were run separately, in 1 minute on an H100, and aren't among its listed runs.", "lab_check": "This method missed its lab check. The main method differed from 11 measured barriers of a metal's own adatom, on faces of Al, Cu, Ir, Rh and W, by 22% on average (9 too high), and gave no value for 1 more. Our limit for passing is 20%. Vacancies, formation energies and compounds' faces are unchecked.", "our_tests": "In r²SCAN, on pure metals, larger slabs moved 47 defects' easiest barriers on average by 5% of their mean size (0.29 eV at most, and 8 by over 10%), their formation energies by 10% (0.22 eV, and 22), and 39 activation energies by 4% (0.28 eV, and 7). Denser k-points moved barriers and activation energies by under 1% on average, and δD's prefactor by up to twofold. Compounds' faces weren't tested so. A search can miss a lower form or route. ", "about": "As this defect travels it carries 1 Al atom the other way. A migration barrier is the highest saddle of the lowest route found on which the defect advances without end, over the lowest form that has the same atoms, which needn't lie on that route. How much it carries depends on its number too, so the activation energy adds its formation energy, with atoms taken from or given to the bulk. That is an effective energy at 300 °C, with the chemical potentials that the bulk's single defects set at the exact composition. δD is its number per area in equilibrium, with its vibrations' entropy, times its diffusion coefficient and an atom's volume, on a terrace with no steps or thermal expansion. Neither δD nor the activation energy is given where it forms for under 0.15 eV in this slab, since a face with so cheap a defect wouldn't stay as it was cut. Rates are from classical harmonic transition-state theory, with the forms in equilibrium with each other, and are poor for barriers under about 0.15 eV. All methods use r²SCAN's vibrations of all the free atoms, in which any mode under 1.0 THz counts as that, but for a saddle's unstable one. Diffusion is that of a walk on the listed hops. A hop with no prefactor of its own takes that of r²SCAN's limiting one, and a form with no vibrations of its own takes the entropy of r²SCAN's lowest. The walk's count of parallel paths can be threefold off. The temperatures stand for a working chip, an accelerated test and the hottest step in making its wiring, at zero pressure. The current's force isn't calculated here. Lengths are in Å, volumes in Å³, charges in e and moments in μB. Bader charges are rough, and are left out where the program found their basins unstable.", "search": {"about": "The potential tried hops of near atoms of either element into an empty site, and of two in a chain where one alone fell back. The defect had to stay within about 5 Å across, with at most three further misplaced atoms or empty sites, and no deeper than 1.6 Å. It sought no saddle over 7 eV. r²SCAN screened the likely hops by single points, and refined the lowest routes by climbing-image elastic bands.", "on the potential": {"forms": 3, "elastic bands": 9}, "in r²SCAN": {"single points": 6, "relaxations": 1, "elastic bands": 2}}, "supercell": [[-5.3436, 9.2554, 0.0], [-10.6872, 0.0, 0.0], [0.0, 0.0, 24.0]], "top layers of the clean face, in r²SCAN": {"Al": {"mean Bader charge": -0.41}, "Sc": {"mean Bader charge": 1.41}}, "forms, with energies over each method's lowest": [{"form": 1, "energy, eV": {"r²SCAN": 0.0, "PBEsol": 0.0, "RPBE": 0.0}, "in r²SCAN": {"parts": [{"part": "Al vacancy", "site's depth under the top": 0.0, "neighbours": {"Al": "1 at 2.52, 2 at 2.59, 2 at 2.76", "Sc": "2 at 3.10, 1 at 3.13"}, "neighbours in the perfect cell": {"Al": "2 at 2.63, 1 at 2.65, 2 at 2.71", "Sc": "2 at 3.04, 1 at 3.14"}}], "structure": {"elements, in order": "Al16Sc8Al27Sc8", "positions": [[-4.0077, 5.399, 6.5], [-5.3436, 7.7128, 6.5], [-6.6795, 5.399, 6.5], [-8.0154, 4.6277, 8.6815], [-1.3359, 0.7713, 6.5], [-2.6718, 3.0851, 6.5], [-4.0077, 0.7713, 6.5], [-5.3436, 0.0, 8.6815], [-9.3513, 5.399, 6.5], [-10.6872, 7.7128, 6.5], [-12.0231, 5.399, 6.5], [-2.6718, 4.6277, 8.6815], [-6.6795, 0.7713, 6.5], [-8.0154, 3.0851, 6.5], [-9.3513, 0.7713, 6.5], [0.0, 0.0, 8.6815], [-13.359, 7.7128, 8.1361], [-5.3436, 6.1702, 9.2269], [-10.6872, 3.0851, 8.1361], [-2.6718, 1.5426, 9.2269], [-8.0154, 7.7128, 8.1361], [-10.6872, 6.1702, 9.2269], [-5.3436, 3.0851, 8.1361], [-8.0154, 1.5426, 9.2269], [-14.6968, 8.485, 10.8613], [-13.3587, 6.1724, 10.8607], [-12.0222, 8.4854, 10.872], [-13.3815, 7.7222, 13.0437], [-5.3744, 4.681, 15.1355], [-4.0701, 6.9417, 15.1351], [-12.0266, 3.8584, 10.8655], [-10.6917, 1.5416, 10.8724], [-9.3527, 3.8607, 10.8725], [-10.7119, 3.0994, 13.0638], [-4.0124, 2.3323, 15.1773], [-2.742, 0.0408, 15.2042], [-1.3675, 2.2825, 15.2252], [-9.3452, 8.4806, 10.9107], [-8.0093, 6.1721, 10.8833], [-6.6781, 8.4778, 10.8833], [-7.9399, 7.6692, 13.1525], [-12.0416, 6.9364, 15.1772], [-10.6761, 4.6706, 15.2254], [-9.4219, 6.9821, 15.204], [-6.6813, 3.8576, 10.8614], [-5.3444, 1.5411, 10.872], [-4.0095, 3.855, 10.8607], [-5.3632, 3.0999, 13.0437], [-9.3503, 2.3133, 15.1762], [-8.0753, 0.0201, 15.2117], [-6.7268, 2.3556, 15.2118], [-5.3421, 6.1693, 12.4561], [-8.0537, 4.6137, 13.6696], [-2.6698, 1.5404, 12.4418], [-5.3887, 0.026, 13.7163], [-10.6843, 6.1694, 12.4417], [-2.6623, 4.6222, 13.7189], [-8.0304, 1.5512, 12.4437], [-0.0069, 0.0401, 13.6691]]}}}], "hops, with energies likewise": [{"hop": 1, "from form": 1, "to form": 1, "moves": ["Al goes 2.55 Å, from Al's site to Al's site"], "saddle, eV": {"r²SCAN": 0.59, "PBEsol": 0.44, "RPBE": 0.48}, "r²SCAN Vineyard prefactor from form 1, THz": 20.0}, {"hop": 2, "from form": 1, "to form": 1, "moves": ["Al goes 2.81 Å, from Al's site to Al's site"], "saddle, eV": {"r²SCAN": 0.64, "PBEsol": 0.51, "RPBE": 0.53}, "r²SCAN Vineyard prefactor from form 1, THz": 22.0}], "directions": {"in any direction": {"the hops in one period of r²SCAN's route, each in some orientation and sense": [2, 1], "limiting hop": {"r²SCAN": 2, "PBEsol": 2, "RPBE": 2}, "migration barrier, eV": {"r²SCAN": 0.64, "PBEsol": 0.51, "RPBE": 0.53, "spread": "0.13 eV, or 23% of their mean size"}, "activation energy, with its formation, eV": {"r²SCAN": 1.63, "PBEsol": 1.46, "RPBE": 1.42, "spread": "0.21 eV, or 14% of their mean size"}, "rates": {"r²SCAN unstable mode, i THz": 1.9, "r²SCAN Vineyard prefactor from form 1, in the fixed cell, THz": 22.0, "log10 of the passages over one such saddle each way, per second, over the number of defects in the lowest form": {"100 °C": {"r²SCAN": 4.7, "PBEsol": 6.5, "RPBE": 6.2, "spread": 1.8}, "300 °C": {"r²SCAN": 7.7, "PBEsol": 8.9, "RPBE": 8.7, "spread": 1.2}, "400 °C": {"r²SCAN": 8.6, "PBEsol": 9.5, "RPBE": 9.4, "spread": 0.9}}}, "log10 of the defect's own diffusion coefficient at 300 °C, in cm²/s": {"r²SCAN": -7.2, "PBEsol": -6.1, "RPBE": -6.3}, "log10 of δD, in cm³/s": {"100 °C": {"r²SCAN": -30.7, "PBEsol": -28.3, "RPBE": -27.8, "spread": 2.9}, "300 °C": {"r²SCAN": -23.1, "PBEsol": -21.5, "RPBE": -21.2, "spread": 1.9}, "400 °C": {"r²SCAN": -21.0, "PBEsol": -19.6, "RPBE": -19.4, "spread": 1.6}}, "limiting saddle, in r²SCAN": {"moving atoms": [{"element": "Al", "off the straight line": 0.47, "neighbours": {"Al": "1 at 2.62, 1 at 2.68, 2 at 3.05", "Sc": "1 at 2.84"}}], "structure": {"elements, in order": "Al16Sc8Al27Sc8", "positions": [[-4.0077, 5.399, 6.5], [-5.3436, 7.7128, 6.5], [-6.6795, 5.399, 6.5], [-8.0154, 4.6277, 8.6815], [-1.3359, 0.7713, 6.5], [-2.6718, 3.0851, 6.5], [-4.0077, 0.7713, 6.5], [-5.3436, 0.0, 8.6815], [-9.3513, 5.399, 6.5], [-10.6872, 7.7128, 6.5], [-12.0231, 5.399, 6.5], [-2.6718, 4.6277, 8.6815], [-6.6795, 0.7713, 6.5], [-8.0154, 3.0851, 6.5], [-9.3513, 0.7713, 6.5], [0.0, 0.0, 8.6815], [-13.359, 7.7128, 8.1361], [-5.3436, 6.1702, 9.2269], [-10.6872, 3.0851, 8.1361], [-2.6718, 1.5426, 9.2269], [-8.0154, 7.7128, 8.1361], [-10.6872, 6.1702, 9.2269], [-5.3436, 3.0851, 8.1361], [-8.0154, 1.5426, 9.2269], [-14.6897, 8.4816, 10.8599], [-13.3635, 6.1647, 10.8719], [-12.0192, 8.4773, 10.8802], [-13.3869, 7.6852, 13.0794], [-5.3455, 4.6526, 15.1564], [-4.2704, 7.0488, 15.1758], [-12.0302, 3.8552, 10.872], [-10.6868, 1.5482, 10.8599], [-9.3552, 3.8631, 10.8802], [-10.725, 3.0747, 13.0794], [-3.987, 2.2998, 15.1565], [-1.7051, -0.9845, 15.4794], [-1.3744, 2.0326, 15.1757], [-9.3488, 8.4845, 10.8968], [-8.0137, 6.1721, 10.8968], [-6.6817, 8.4828, 10.8663], [-8.0088, 7.7165, 13.1071], [-12.0228, 6.9357, 15.2298], [-10.692, 4.6308, 15.2298], [-9.3607, 6.9361, 15.237], [-6.6814, 3.8581, 10.8699], [-5.3431, 1.54, 10.8699], [-4.0123, 3.8537, 10.8624], [-5.3461, 3.0836, 13.052], [-9.3385, 2.2984, 15.2052], [-8.0224, 0.0188, 15.2052], [-6.6789, 2.3142, 15.2327], [-5.3566, 6.172, 12.4494], [-8.0365, 4.5861, 13.6916], [-2.6768, 1.5304, 12.4493], [-5.3901, 0.0025, 13.6916], [-10.6996, 6.163, 12.4691], [-2.6816, 4.622, 13.7544], [-8.0016, 1.5505, 12.4337], [0.0956, 0.0552, 13.5475]]}}}}, "for reference, copper's vacancy on (111), calculated alike": {"migration barrier, eV": {"r²SCAN": 0.74, "PBEsol": 0.75, "RPBE": 0.63}, "activation energy, with its formation, eV": {"r²SCAN": 1.61, "PBEsol": 1.68, "RPBE": 1.35}}, "run_times": ["r²SCAN relaxation of the crystal, and its stresses in each functional, in the DFT code (6 atoms): 34 s on 16 vCPUs (AMD EPYC).", "r²SCAN relaxation of the clean face in the DFT code (15 atoms): 8 s on 16 vCPUs (AMD EPYC).", "r²SCAN relaxation (60 atoms): 14 s on 16 vCPUs (AMD EPYC).", "r²SCAN single point, with a search for lower electronic states, in the DFT code (60 atoms): 50 s on one H100.", "PBEsol single point, with a search for lower electronic states, in the DFT code, 4 runs (59 to 60 atoms): 54 to 110 s each on 16 vCPUs (AMD EPYC, Intel Xeon, Intel Xeon 6975P-C).", "RPBE single point, with a search for lower electronic states, in the DFT code, 4 runs (59 to 60 atoms): 45 to 114 s each on 16 vCPUs (AMD EPYC, AMD EPYC 9R45, Intel Xeon, Intel Xeon 6975P-C).", "r²SCAN vibrations in the DFT code (60 atoms): 339 s on 16 vCPUs (Intel Xeon).", "search for forms and paths on a learned potential (59 atoms): 71 s on 16 vCPUs (Intel Xeon).", "r²SCAN single points on proposed structures in the DFT code (59 atoms): 65 s on 16 vCPUs (AMD EPYC 9R45).", "r²SCAN relaxation (59 atoms): 12 s on one H100.", "r²SCAN climbing-image elastic band in the DFT code, 2 runs (59 atoms): 185 to 235 s each on 16 vCPUs (Intel Xeon, Intel Xeon 6975P-C).", "r²SCAN single point, with a search for lower electronic states, in the DFT code, 3 runs (59 atoms): 466 to 975 s each on 16 vCPUs (AMD EPYC, AMD EPYC 9755, Intel Xeon).", "r²SCAN vibrations, for some of the atoms, in the DFT code, 3 runs (59 atoms): 43 to 55 s each on one H100.", "r²SCAN vibrations, for some of the atoms, in the DFT code (59 atoms): 1,789 s on 16 vCPUs (AMD EPYC 9755)."]}